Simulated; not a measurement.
{"formula": "La3Au2N", "space_group": "Cmcm", "property": "Bader charges", "method": {"name": "r²SCAN, with Bader's analysis of the density", "program": "our DFT code", "known_error": "In our tests on over 100 crystals, our DFT code's and VASP's mean charges of an element differed by 0.01 e in the median, and by about 0.3 e at most, in perchlorates, where our DFT code's match a calculation with all the electrons."}, "notes": ["Sites are numbered by element in the order of the structure's list, and are given only where an element's atoms differ by 0.05 e or more.", "A Bader charge is not an oxidation state: in a salt it's usually smaller, and in an alloy it also counts how the atoms share the space.", "Our own script averages the atoms' charges, and gives any maximum of the density on a bond between two like atoms of a non-metal or metalloid to those atoms.", "Electrons between the atoms, as in an electride, count as an atom's unless the density has a maximum there.", "The values leave out spin–orbit coupling."], "values": {"mean_charges_e": {"La": 1.59, "Au": -1.52, "N": -1.73}, "charges_of_unlike_sites_e": {"La1": 1.64, "La2": 1.56, "Au1": -1.67, "Au2": -1.36}, "mean_basin_volumes_Å3": {"La": 23.5, "Au": 34.6, "N": 17.2}}, "structure": {"cell": {"a": 3.932, "b": 21.652, "c": 7.376}, "sites": [["La", "4c", 0, 0.2196, 0.25], ["La", "8f", 0, 0.4104, 0.5035], ["Au", "4c", 0, 0.8373, 0.25], ["Au", "4c", 0, 0.9965, 0.25], ["N", "4c", 0, 0.6561, 0.25]], "relaxed_in": "r²SCAN", "starting_structure": "a calculated one from the Alexandria database"}, "ground_state": {"method": "r²SCAN", "program": "our DFT code", "energy_above_hull_meV_per_atom": 24, "magnetic_order": "none"}, "run_times": {"this_property": ["Our DFT code, r²SCAN single point with Bader charges (12 atoms, 320 k-points): 18 s on 16 vCPUs (AMD EPYC)."]}}